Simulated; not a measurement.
{"formula": "Ba3PtS2", "space_group": "Immm", "property": "lattice thermal conductivity", "of": {"temperature_K": 600}, "method": {"name": "the phonons' Boltzmann equation with three-phonon, four-phonon and isotope scattering, and wave-like tunnelling between branches, on forces from r²SCAN+rVV10", "program": "The DFT code, phono3py 4.13 and FourPhonon 1.3, with our own scripts for the force constants", "known_error": "In our test of r²SCAN near 300 K on 44 crystals that are bonded in three dimensions, it lay typically 13% above single crystals' measured values and 50% above polycrystals', and one in ten was off by a factor of 2."}, "notes": ["The crystal is taken as perfectly ordered, and any mixing of its elements on one kind of site, as in a solid solution, would usually lower the conductivity, and greatly if their masses differ widely.", "The conductivity is a mean over directions, for the perfect lattice as it is at 0 K, whether or not that survives to this temperature.", "The force constants were fitted to the forces in 156 randomly displaced supercells, with Born charges found by perturbation theory with r²SCAN.", "The strongest bonds set the cubic forces' share, which says little of a loosely held atom.", "The carriers' medians are weighted by the heat that each mode carries, and that of the free path needn't be the product of the other two. These medians follow whichever modes still carry the heat, so more scattering can raise them.", "Branches are counted from the lowest at each wavevector.", "The phonons' mesh has 2,210 wavevectors, and a listed mode's share of the heat is that of all its equivalent wavevectors together. The modes nearest Γ also stand for the longer waves that the mesh misses, so their shares, and those of the lowest frequencies, depend on the mesh.", "Tunnelling between branches is in the conductivity, and is left out of the shares of the heat and of the medians.", "An element's sites are numbered in the order in which the structure lists them.", "Wavevectors q are in the reciprocal axes of the conventional cell.", "The values leave out spin–orbit coupling.", "The remaining notes are on the crystal's structure and ground state.", "The gap in r²SCAN+rVV10 is typically 20 to 30% too narrow, by our tests.", "With spin–orbit coupling a gap in r²SCAN+rVV10 is usually too narrow, so it needn't be nearer the real one than the gap without."], "values": {"conductivity_W_per_m_K": 1.7, "conductivity_by_axis_W_per_m_K": {"a": 1.6, "b": 2.0, "c": 1.6}, "isotopically_pure_conductivity_W_per_m_K": 1.7, "conductivity_in_100_nm_grains_W_per_m_K": 1.3, "conductivity_by_axis_within_one_100_nm_grain_W_per_m_K": {"a": 1.2, "b": 1.5, "c": 1.1}, "frequency_below_which_heat_is_carried_in_100_nm_grains_cm-1": {"50%": 44, "90%": 99}, "percent_of_heat_by_the_lowest_three_branches_in_100_nm_grains": 65, "lattice_thermal_diffusivity_mm2_per_s": 1.4, "isochoric_heat_capacity_MJ_per_m3_K": 1.27, "heat_carriers": {"median_free_path_nm": 17, "median_speed_km_per_s": 1.6, "median_lifetime_ps": 11, "percent_of_heat_capacity_that_carries_half_the_heat": 1.8}, "frequency_below_which_heat_is_carried_cm-1": {"50%": 36, "90%": 85}, "percent_of_heat_by_frequency_cm-1": {"0 to 20": 27, "20 to 40": 29, "40 to 60": 22, "60 to 80": 11, "80 to 100": 5, "100 to 120": 5, "over 120": 2}, "percent_of_heat_by_branch": {"1": 37, "2": 22, "3": 16, "4": 7, "5": 4, "6": 2, "7 to 18": 13}, "modes_that_carry_the_most_heat": [{"branch": 1, "at": "q = (1/17, 1/13, 1/5)", "equivalent_wavevectors": 8, "frequency_cm-1": 13, "speed_km_per_s": 1.7, "lifetime_ps": 140, "percent_of_heat": 2.7}, {"branch": 1, "at": "q = (0, 1/13, 0)", "equivalent_wavevectors": 2, "frequency_cm-1": 7, "speed_km_per_s": 1.7, "lifetime_ps": 450, "percent_of_heat": 2.3}, {"branch": 1, "at": "q = (0, 0, 1/5)", "equivalent_wavevectors": 2, "frequency_cm-1": 8, "speed_km_per_s": 1.7, "lifetime_ps": 280, "percent_of_heat": 2.0}, {"branch": 2, "at": "q = (0, 1/13, 0)", "equivalent_wavevectors": 2, "frequency_cm-1": 7, "speed_km_per_s": 1.7, "lifetime_ps": 370, "percent_of_heat": 2.0}, {"branch": 1, "at": "q = (1/17, 0, 1/5)", "equivalent_wavevectors": 4, "frequency_cm-1": 11, "speed_km_per_s": 1.7, "lifetime_ps": 170, "percent_of_heat": 1.9}, {"branch": 2, "at": "q = (1/17, 0, 1/5)", "equivalent_wavevectors": 4, "frequency_cm-1": 11, "speed_km_per_s": 1.6, "lifetime_ps": 170, "percent_of_heat": 1.7}, {"branch": 1, "at": "q = (1/17, 0, 0)", "equivalent_wavevectors": 2, "frequency_cm-1": 7, "speed_km_per_s": 1.7, "lifetime_ps": 280, "percent_of_heat": 1.7}, {"branch": 3, "at": "q = (1/17, 1/13, 0)", "equivalent_wavevectors": 4, "frequency_cm-1": 20, "speed_km_per_s": 3.4, "lifetime_ps": 40, "percent_of_heat": 1.6}], "heat_capacity_weighted_anharmonic_linewidth_percent_of_frequency": 3.8, "that_linewidth_without_four_phonon_scattering_percent": 2.2, "cubic_forces_at_classical_thermal_displacements_percent_of_harmonic": 28, "four_phonon_percent_of_heat_carrying_phonons_scattering": 15, "tunnelling_percent_of_conductivity": 6}, "structure": {"cell": {"a": 4.498, "b": 6.372, "c": 13.556}, "sites": [["Ba", "2a", 0, 0, 0], ["Ba", "4i", 0, 0, 0.3329], ["Pt", "2d", 0.5, 0, 0.5], ["S", "4j", 0.5, 0, 0.1674]], "relaxed_in": "r²SCAN+rVV10", "starting_structure": "a calculated one from the Alexandria database"}, "ground_state": {"method": "r²SCAN+rVV10", "program": "dft", "energy_above_hull_meV_per_atom": 61, "magnetic_order": "none"}, "notes_on_the_results": {"notes": ["The conductivity would be 22% higher without four-phonon scattering, and 1% higher in the relaxation-time approximation.", "Our own correction for the longest sound waves, which phono3py's mesh samples poorly, gives 9% of the conductivity.", "The grains' walls are taken to scatter every phonon. The conductivity in grains includes 0.11 W/(m K) of tunnelling, which was calculated again with the walls' scattering added to the modes' widths. The values by axis within one grain include tunnelling.", "Tunnelling isn't calculated again for the mean values without four-phonon scattering and with one isotope of each element, but is held at 0.11 W/(m K).", "By the fitted force constants, the lowest optical mode at Γ is 63 cm⁻¹, moving the atoms mostly along b, with 52% of its kinetic energy on Pt and 43% on Ba (40% on Ba2); and the lowest mode of the waves that double the cell, at the zone-boundary point q = (0, 0, 1), is 36 cm⁻¹, moving the atoms mostly along b, with 58% of its kinetic energy on Pt and 40% on Ba (31% on Ba1). Under 40 cm⁻¹ the fit can be off by tens of cm⁻¹, and can hide a weak instability. A mode can be low because its atoms are heavy, so these shares needn't show which atom is held most loosely.", "A separate calculation of its harmonic spectrum, by frozen waves, found no imaginary mode at its own wavevectors."]}, "run_times": {"this_property": ["Drawing of randomly displaced supercells: 1 s on 4 vCPUs (AMD EPYC).", "r²SCAN+rVV10 single point, 114 runs: from 6 s (30 atoms, 8 k-points) to 19 s (30 atoms, 24 k-points) on 16 vCPUs (AMD EPYC), summing to 18 min.", "r²SCAN+rVV10 single point, 46 runs: from 11 s (18 atoms, 12 k-points) to 28 s (24 atoms, 9 k-points) on 4 vCPUs, summing to 13 min.", "r²SCAN DFPT permittivity and Born charges with their ground state (6 atoms, 72 k-points, 243-point k-mesh for the density and further k-points of its own for the field's response): 66 s on 4 vCPUs (AMD EPYC).", "phono3py and FourPhonon, phonon Boltzmann transport with three-phonon scattering and randomly sampled four-phonon processes, after a fit of force constants to given forces (6 atoms, 2,210 three-phonon q-points): 5.6 min on 16 vCPUs (AMD EPYC).", "Together these used 7.3 vCPU-hours."]}}